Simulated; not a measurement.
{"formula": "Ti2GaC", "space_group": "P6_3/mmc", "property": "dilute substitutional solute", "of": {"solute": "Co"}, "method": {"name": "r²SCAN supercell, relaxed in a fixed cell and corrected for its strain", "program": "dft", "known_error": "In pure non-magnetic metals, plain r²SCAN missed 22 measured heats of solution by 0.13 eV on average and up to 0.5, 32 changes of volume by 0.6 Å³ and up to 3.8, with transition metals' the worst, and 18 bindings with a vacancy by 0.07 eV and up to 0.2, and all three heats at saturation were 0.3 to 0.7 eV too high; no compound was checked."}, "notes": ["One atom of Co took the place of one of Ga or Ti or C in a supercell of 96 atoms that repeats every 10.6 Å, and the atoms were relaxed in the fixed cell. Each of three unlike sites was calculated."], "caution": "Some of these results are doubtful; see the notes after them.", "values": {"replaces": "Ga", "heat_of_solution_from_its_element_eV": 1.24, "chemical_potential_of_the_replaced_atom_for_that_heat_from_its_element_eV": -0.89, "heat_of_solution_at_saturation_eV": 1.68, "change_of_volume_Å3_per_solute_atom": -3.8, "solute_moment_μB": 1.9}, "structure": {"cell": {"a": 3.068, "c": 13.357}, "sites": [["Ti", "4f", "1/3", "2/3", 0.5855], ["Ga", "2c", "1/3", "2/3", 0.25], ["C", "2a", 0, 0, 0]], "relaxed_in": "r²SCAN", "starting_structure": "a calculated one from the Materials Project"}, "ground_state": {"method": "r²SCAN", "program": "dft", "energy_above_hull_meV_per_atom": 0, "magnetic_order": "none"}, "notes_on_the_results": {"notes": ["Its heat of solution on Ga is 1.24 eV, counted from ferromagnetic fcc Co (space group Fm-3m, lower in r²SCAN than its usual form). That is for the growth of the host that favours the solute most, with a chemical potential, counted from the element at 0 K, of −0.89 eV for Ga, in equilibrium with solid Ti₃GaC₂ (structure by analogy) and solid Ti₃GaC from OQMD. The heat would be 1.61 eV on Ti and 3.07 eV on C, in the growth that favours each. So those differences needn't be site preferences. The Co prefers the site of Ga to that of Ti by 1.08 eV where the host is grown poorest in Ga, the site of Ti to that of Ga by 0.34 eV where it is poorest in Ti, and the site of Ga to that of Ti by 0.91 eV where it is poorest in C. At saturation the heat on Ga is 1.68 eV, with chemical potentials, counted from the elements at 0 K, of −0.38 eV for Co and −0.83 eV for Ga, in equilibrium with solid Ti₃GaC₂ (structure by analogy) and solid TiCo from the Materials Project. That heat depends on how stable solid Ti₃GaC₂ really is, for which only a predicted structure was used. The higher the heat at saturation, the less dissolves. r²SCAN puts the magnetic metal Co too low in energy beside many of its compounds, so a heat that is counted from it may be some tenths of an eV too high, above all where the solute loses its moment.", "With the Co on Ga, relaxing moves the nearest atoms: 6 Ti by 0.02 Å inwards; 6 Ga by 0.09 Å inwards. The Co stays on the site, and as nearest neighbours has 6 Ti at 2.80 Å and 6 Ga at 2.98 Å. By the cell's stress and the host's bulk modulus, each atom of Co would shrink the crystal by 3.8 Å³, or 28% of a mean atom's volume. The Co has a moment of 1.86 μB. A real solute's may fluctuate or be screened, which this calculation can't show, and its size and heat depend on it. The cell has a net moment of 0.90 μB, along the solute's.", "On Ti the Co would change the volume by −5.9 Å³, has a moment of 1.32 μB, and has 3 C at 2.04 Å. On C it would change the volume by +5.3 Å³, ends 0.90 Å off the site, has next to no moment, and has 3 Ti at 2.11 to 2.19 Å and 2 C at 2.22 Å.", "No site between the atoms was calculated. Each cell was relaxed again after the Co had been pushed 0.3 Å off its place, so that no symmetry could hold it. That lowered the cell's energy by 0.58 eV for the lone Co on C, and the results above are for that form. A lower form may still have been missed. Zero-point motion and the entropy of vibrations are left out."]}, "run_times": {"this_property": ["Choice of a supercell: 2 s on 16 vCPUs (Intel Xeon).", "r²SCAN single point, 3 runs (8 atoms, 2,160 k-points): 14 to 18 s each on 4 vCPUs (AMD EPYC), summing to 49 s.", "r²SCAN single point, 7 runs (96 atoms): from 93 s (18 k-points, spin-polarised) to 13 min (180 k-points) on 16 vCPUs (AMD EPYC), summing to 41 min.", "r²SCAN single point (96 atoms, 180 k-points, spin-polarised): 8.1 min on 32 vCPUs (AMD EPYC).", "r²SCAN relaxation in a fixed cell, 17 runs (96 atoms, 18 k-points): from 43 s (4 steps) to 16 min (spin-polarised, 10 steps) on 16 vCPUs (AMD EPYC), summing to 94 min.", "Together these used 40 vCPU-hours.", "Its runs, timed or not, include those on the perfect crystal, but not any shared ones behind its elements' energies and its competing phases."]}}